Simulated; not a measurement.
{"formula": "CsAgAmTe3", "space_group": "Cmcm", "property": "altermagnetism and spin splitting", "method": {"name": "r²SCAN+rVV10", "program": "dft", "known_error": "Its classing of a given order agreed with a second analysis for all 137 antiferromagnets in our tests, so it is as sure as the calculated order and structure."}, "notes": ["These values belong to the calculated collinear order, which may well not be the real one, and another order would have others.", "The values leave out spin–orbit coupling.", "The remaining notes are on the crystal's structure and ground state.", "Nearly all the compounds of Am from which the hull is built are copies of like elements' compounds, so a missing competing phase is likelier than usual.", "A partly filled 5f shell has several states in r²SCAN, and a calculation can end in one that is up to 0.1 eV per atom above the lowest, with another gap and another ranking of the magnetic orders. In our tests, r²SCAN's volumes for metals with moments on americium ran from 4 to 15% too large. In our tests against measurement, r²SCAN bound trivalent americium too weakly, by about 0.8 eV for each Am atom, and tetravalent by 0.4. So it can make americium divalent where it really isn't.", "The moments on americium are the spins alone, without the orbital moment. In trivalent americium, the usual kind, the orbital moment cancels the spin, so americium may really have no moment.", "DFT can miss strong correlation in the 5f bands of americium, so the real states at the Fermi level may be quite different.", "r²SCAN+rVV10 can give a metal moments that are too large, or that the real one lacks, and can choose the wrong order."], "structure": {"cell": {"a": 4.51, "b": 16.437, "c": 11.588}, "sites": [["Cs", "4c", 0, 0.2527, 0.25], ["Ag", "4c", 0, 0.5417, 0.25], ["Am", "4a", 0, 0, 0], ["Te", "4c", 0, 0.9384, 0.25], ["Te", "8f", 0, 0.3735, 0.545]], "relaxed_in": "r²SCAN+rVV10", "starting_structure": "a guess, made by putting other elements into a known structure and scaling its cell"}, "values": {"is_altermagnet": false, "largest_spin_moment_within_a_sphere_μB": 6.07, "best_other_order_less_best_altermagnet_meV_per_magnetic_atom": -58}, "ground_state": {"method": "r²SCAN+rVV10", "program": "dft", "energy_above_hull_meV_per_atom": 40, "magnetic_order": "antiferromagnetic"}, "notes_on_the_results": {"notes": ["In the calculated order, spins are parallel out to 7.34 Å, and opposed in all of the Am–Am pairs at 8.52 Å and in none at 9.02 Å. The real crystal's pattern can be another.", "It isn't an altermagnet, since a translation takes one spin's atoms to the other's, which makes the two spins' bands the same at every k-point. Of the orders that were searched, the best altermagnet lies 58 meV per Am higher. That compares the best order of each sort on the structure and k-points of the search's rougher runs, and so leaves out what each gains by relaxing."]}}